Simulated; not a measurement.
{"formula": "Ca4Rh4Si3", "space_group": "C2/c", "property": "electric field gradients and quadrupole couplings", "method": {"name": "r²SCAN", "program": "dft", "known_error": "In our tests on 74 crystals, 83 quadrupole couplings of various elements lay typically 10% from the measured ones, and within 25% four times in five, though small ones can be far off."}, "notes": ["The gradients are for atoms at rest. Vzz is the tensor's principal value of largest size. A coupling is the size of eQVzz/h, for the isotope's tabulated quadrupole moment Q (Stone, IAEA, INDC(NDS)-0833, 2021). A site's number counts its element's sites in the structure's order."], "caution": "Some of these results are doubtful; see the notes after them.", "values": {"sites": {"Ca1": {"Vzz_1e21_V_per_m2": 3.79, "asymmetry": 0.83, "Vzz_axis": "at 88° to its shortest bond (to Rh)", "isotope": "43Ca", "quadrupole_coupling_size_MHz": 3.74, "highest_NQR_line_MHz": 0.743}, "Ca2": {"Vzz_1e21_V_per_m2": -1.85, "asymmetry": 0.58, "Vzz_axis": "at 44° to its shortest bond (to Rh)", "isotope": "43Ca", "quadrupole_coupling_size_MHz": 1.82, "highest_NQR_line_MHz": 0.377}, "Rh1": {"Vzz_1e21_V_per_m2": -11.0, "asymmetry": 0.83}, "Rh2": {"Vzz_1e21_V_per_m2": -7.54, "asymmetry": 0.57}, "Si1": {"Vzz_1e21_V_per_m2": -2.62, "asymmetry": 0.78}, "Si2": {"Vzz_1e21_V_per_m2": 2.39, "asymmetry": 0.4}}}, "structure": {"cell": {"a": 20.528, "b": 5.725, "c": 7.523, "beta": 107.68}, "sites": [["Ca", "8f", 0.0684, 0.1356, 0.1687], ["Ca", "8f", 0.1711, 0.3786, 0.9137], ["Rh", "8f", 0.0612, 0.3611, 0.527], ["Rh", "8f", 0.2212, 0.1334, 0.3162], ["Si", "4e", 0, 0.5887, 0.25], ["Si", "8f", 0.1745, 0.14, 0.5663]], "relaxed_in": "r²SCAN", "starting_structure": "a guess, made by putting other elements into another crystal's structure, and relaxing or resizing it with learned potentials"}, "ground_state": {"method": "r²SCAN", "program": "dft", "energy_above_hull_meV_per_atom": 0, "magnetic_order": "none"}, "notes_on_the_results": {"notes": ["At Rh1, Rh2, Si1 and Si2, a coarser mesh of k-points may change the gradient by up to a quarter, or by 0.04 × 10²¹ V/m² where it is small.", "Where the asymmetry is near 1, Vzz's sign and axis say little."]}, "run_times": {"this_property": ["r²SCAN single point with electric field gradients, 2 runs (22 atoms): 14 s (243 k-points) and 37 s (480 k-points) on 16 vCPUs (AMD EPYC)."]}}